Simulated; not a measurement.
{"formula": "Zr3Fe", "space_group": "C2/m", "property": "Bader charges", "method": {"name": "r²SCAN, with Bader's analysis of the density", "program": "our DFT code", "known_error": "In our tests on over 100 crystals, our DFT code's and VASP's mean charges of an element differed by 0.01 e in the median, and by about 0.3 e at most, in perchlorates, where our DFT code's match a calculation with all the electrons."}, "notes": ["Sites are numbered by element in the order of the structure's list, and are given only where an element's atoms differ by 0.05 e or more.", "A Bader charge is not an oxidation state: in a salt it's usually smaller, and in an alloy it also counts how the atoms share the space.", "Our own script averages the atoms' charges, and gives any maximum of the density on a bond between two like atoms of a non-metal or metalloid to those atoms.", "Electrons between the atoms, as in an electride, count as an atom's unless the density has a maximum there.", "The remaining notes are on the crystal's structure and ground state.", "r²SCAN puts the magnetic metals Cr, Fe and Co too low in energy beside many of their compounds, so one that has been made can seem unstable, most of all where that element is among its competing phases.", "r²SCAN can give a metal moments that are too large, or that the real one lacks, and can choose the wrong order."], "caution": "The crystal's structure or ground state is in some doubt; see the notes after the results.", "structure": {"cell": {"a": 11.043, "b": 3.307, "c": 8.854, "beta": 91.85}, "sites": [["Zr", "4i", 0.0718, 0, 0.2599], ["Zr", "4i", 0.3594, 0, 0.4363], ["Zr", "4i", 0.3662, 0, 0.0535], ["Fe", "4i", 0.238, 0, 0.7635]], "relaxed_in": "r²SCAN", "starting_structure": "a measured one from the Crystallography Open Database"}, "values": {"mean_charges_e": {"Zr": 0.64, "Fe": -1.92}, "charges_of_unlike_sites_e": {"Zr1": 0.62, "Zr2": 0.6, "Zr3": 0.7}, "mean_basin_volumes_Å3": {"Zr": 19.7, "Fe": 21.7}}, "ground_state": {"method": "r²SCAN", "program": "our DFT code", "energy_above_hull_meV_per_atom": 77, "magnetic_order": "antiferromagnetic"}, "notes_on_the_results": {"notes": ["The remaining notes are on the crystal's structure and ground state.", "The crystal's relaxation began in space group Cmcm with 8 atoms in the primitive cell, and didn't keep that symmetry.", "Against the structure on which the magnetic orders were first compared, the lowest one's relaxation strains the crystal by up to 1.6% and shifts atoms by up to 0.12 Å."]}, "run_times": {"this_property": ["Our DFT code, r²SCAN single point with Bader charges (16 atoms, 320 k-points, spin-polarised): 36 s on 16 vCPUs (AMD EPYC)."]}}